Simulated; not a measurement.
{"formula": "BaPd2In2", "space_group": "C2/m", "property": "relaxed structure and formation energy", "method": {"name": "r²SCAN", "program": "dft", "known_error": "On alloys and other crystals with few anions or none in our tests, it missed measured formation enthalpies by 0.05 eV per atom and volumes by 1.5% on average. Its competing phases and elements may have used any of our builds. Put on one zero, their energies agreed within 0.13 meV per atom in nine of ten, but about one magnetic run in fifty ended in another state."}, "notes": ["A learned potential took the relaxation's first steps, and DFT finished it. No distortion of lower symmetry was looked for, except any that an order of spins or orbitals brings, so the crystal may be unstable against one.", "The hull is built from a list of measured and predicted phases of these elements, in the same method. Most of those were relaxed by a learned potential and then loosely by DFT, which in a few left the potential's cell as it was.", "In our tests the cohesive energies of 22 transition metals missed by 0.4 eV per atom on average, and a compound carries its elements' errors in proportion.", "The states at the Fermi level are averaged over about 0.1 eV.", "The formation energy is relative to bcc Ba, fcc Pd (ferromagnetic in r²SCAN, unlike the real metal; the moments lower that metal by about 10 meV per Pd atom) and tetragonal In."], "structure": {"cell": {"a": 6.79, "b": 7.183, "c": 5.863, "beta": 117.98}, "sites": [["Ba", "2a", 0, 0, 0], ["Pd", "4h", 0, 0.2033, 0.5], ["In", "4i", 0.3812, 0, 0.6973]], "relaxed_in": "r²SCAN", "before_relaxation": {"source": "a calculated one from the Alexandria database", "space_group": "C2/m", "cell": {"a": 6.895, "b": 7.15, "c": 6.002, "beta": 118.65}, "sites": [["Ba", "2a", 0, 0, 0], ["Pd", "4h", 0, 0.2051, 0.5], ["In", "4i", 0.3822, 0, 0.7021]]}}, "values": {"formation_energy_eV_per_atom": -0.673, "energy_above_hull_meV_per_atom": 25, "cohesive_energy_eV_per_atom": 3.68, "band_gap_eV": 0.0, "states_at_fermi_level_per_eV_per_atom": 0.49, "unenhanced_sommerfeld_coefficient_mJ_per_K2_per_mol_of_atoms": 1.15, "density_g_per_cm3": 7.62, "volume_Å3_per_atom": 25.25, "magnetic_order": "none", "dimensions_of_bonding": 3, "is_polar": false, "nearest_neighbours_Å": {"Pd–In": 2.71, "Ba–Pd": 3.28}, "neighbours": {"Ba": "8 Pd (4 at 3.28 and 4 at 3.91 Å) and 10 In at 3.67 to 3.92 Å", "Pd": "4 In (2 at 2.71 and 2 at 2.72 Å), 1 Pd at 2.92 Å and 4 Ba (2 at 3.28 and 2 at 3.91 Å) [2 more Pd at 3.46 Å]", "In": "4 Pd (2 at 2.71 and 2 at 2.72 Å), 2 In at 3.13 and 3.39 Å and 5 Ba at 3.67 to 3.92 Å"}, "lowest_mixture_of_other_formulas": [{"formula": "BaPd3In2", "space_group": "P6mm", "share_of_atoms": 0.6, "formation_energy_eV_per_atom": -0.707, "structure_is_from": "our own calculations"}, {"formula": "BaPdIn2", "space_group": "Cmcm", "share_of_atoms": 0.4, "formation_energy_eV_per_atom": -0.685, "structure_is_from": "the Materials Project"}], "energy_above_that_mixture_meV_per_atom": 25}, "notes_on_the_results": {"notes": ["Another structure of this formula, one from Alexandria in space group P4/nmm, lies 8 meV per atom below the crystal. That structure has a formation energy of −0.680 eV per atom and 24.7 Å³ per atom, and is listed with 10 atoms in its primitive cell. On its own mesh of k-points, that structure's gap is zero in r²SCAN.", "No lower state came from starting with parallel or opposed spins."]}, "run_times": {"relaxation_and_ground_state": ["The learned potential PET-MAD, first guess at the structure, which DFT may not use (5 atoms): 14 s on 4 vCPUs (Intel Xeon).", "r²SCAN single point, 9 runs (5 atoms): from 9 s (288 k-points, light settings) to 32 s (704 k-points) on 4 vCPUs (Intel Xeon), summing to 2.8 min.", "r²SCAN single point, 4 runs (10 atoms, spin-polarised, light settings): from 5 s to 12 s (both of those: 144 k-points) on 16 vCPUs, summing to 33 s.", "r²SCAN relaxation (5 atoms, 320 k-points, 6 steps): 13 s on 16 vCPUs (Intel Xeon).", "r²SCAN single point with band energies (5 atoms, 360 k-points, bands at 490 k-points): 8 s on 16 vCPUs (AMD EPYC).", "Together these used 27 vCPU-minutes."]}}